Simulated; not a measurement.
{"formula": "SrPdGaSn", "space_group": "R3m", "property": "plasma frequency and Fermi velocity", "method": {"name": "r²SCAN", "program": "The DFT code and BoltzTraP2 26.3.1", "known_error": "In our tests on 28 metals, its plasma frequencies missed the measured ones by 13% in the median and were mostly too high, most of all in the magnets Fe and FeSn, at 1.7 and 2.6 times the measured."}, "notes": ["BoltzTraP2 interpolated the bands from 264 irreducible k-points. The sums over the Fermi surface are at 300 K, without spin–orbit coupling. The plasma frequency is Drude's, unscreened. All electrons are taken to have one mean free path λ, which isn't calculated. Correlations that make electrons heavier are left out."], "structure": {"cell": {"a": 4.407, "c": 17.721}, "sites": [["Sr", "3a", 0, 0, 0], ["Pd", "3a", 0, 0, 0.1932], ["Ga", "3a", 0, 0, 0.5489], ["Sn", "3a", 0, 0, 0.7965]], "relaxed_in": "r²SCAN", "starting_structure": "a calculated one from the Alexandria database"}, "values": {"plasma_frequency_eV": 4.67, "rms_fermi_velocity_1e5_m_per_s": 6.96, "resistivity_times_mean_free_path_1e-16_ohm_m2": 17.1, "lowest_plasma_frequency_eV": 3.5, "highest_plasma_frequency_eV": 5.15, "resistivity_times_mean_free_path_along_best_axis_1e-16_ohm_m2": 14.6, "resistivity_times_mean_free_path_along_worst_axis_1e-16_ohm_m2": 25.8}, "ground_state": {"method": "r²SCAN", "program": "dft", "energy_above_hull_meV_per_atom": 52, "magnetic_order": "none"}, "notes_on_the_results": {"notes": ["The plasma frequency is 5.15 eV in the ab plane and 3.50 along c, with a root mean square of 4.67. On their own k-mesh, these sums have 0.43 states per eV and atom at the Fermi level.", "The resistivity times λ is 14.6 × 10⁻¹⁶ Ω m² in the ab plane and 25.8 along c, with a harmonic mean of 17.1."]}, "run_times": {"this_property": ["r²SCAN single point with band energies, 3 runs (4 atoms, 500 k-points): from 16 s (bands at 98 k-points) to 22 s (bands at 320 k-points) on 4 vCPUs (AMD EPYC), summing to 55 s.", "BoltzTraP2, band interpolation and Boltzmann transport, 2 runs (4 atoms, 4 bands): 10 s (98 irreducible k-points) and 12 s (264 irreducible k-points) on 4 vCPUs (Intel Xeon).", "Together these used 5.1 vCPU-minutes."]}}